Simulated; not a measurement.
{"formula": "Bi2MgZrO6", "space_group": "R3", "property": "refractive index and optical absorption", "method": {"name": "r²SCAN with spin–orbit coupling, by independent particles, with the shift that would give HSE06's gap without the coupling, and without excitons, local fields or phonons", "program": "dft", "known_error": "In our tests it missed 15 measured gaps of compounds of Tl, Pb or Bi by 0.4 eV on average, mostly too low, and eight refractive indices were 4% too high."}, "notes": ["Each transition is smeared by 0.1 eV, which limits how well an onset is placed.", "The remaining notes are on the crystal's structure and ground state.", "With spin–orbit coupling a gap in r²SCAN is usually too narrow, so it needn't be nearer the real one than the gap without."], "structure": {"cell": {"a": 5.743, "c": 14.382}, "sites": [["Bi", "3a", 0, 0, 0], ["Bi", "3a", 0, 0, 0.4965], ["Mg", "3a", 0, 0, 0.7131], ["Zr", "3a", 0, 0, 0.2148], ["O", "9b", 0.097, 0.3609, 0.7764], ["O", "9b", 0.1042, 0.7475, 0.277]], "relaxed_in": "r²SCAN", "starting_structure": "a calculated one from the Alexandria database"}, "values": {"refractive_index_at_long_wavelengths": 2.31, "electronic_permittivity": 5.32, "refractive_index_at_589_nm": 2.41, "refractive_index_at_589_nm_by_polarisation": {"across c": 2.44, "along c": 2.35}, "birefringence_at_long_wavelengths": 0.065, "birefringence_at_589_nm": 0.085, "abbe_number": 17, "onset_of_direct_absorption_at_1_per_μm_eV": 3.87, "onset_above_band_gap_eV": 0.06, "onset_of_direct_absorption_at_10_per_μm_eV": 3.95, "direct_absorption_at_589_nm_per_μm": 0, "efficiency_of_an_ideal_solar_cell_0.5_μm_thick_by_direct_absorption_percent": 0.1}, "ground_state": {"method": "r²SCAN", "program": "dft", "energy_above_hull_meV_per_atom": 48, "magnetic_order": "none"}, "notes_on_the_results": {"notes": ["Every transition is moved up by 0.67 eV, which without the coupling would make the least direct gap 4.34 eV, as in HSE06. The coupling narrows r²SCAN's least direct gap by 0.47 eV, to 3.20 eV, which the shift makes 3.87 eV. It narrows r²SCAN's band gap by 0.47 eV, and the same change turns the 4.27 eV in HSE06 into 3.80 eV.", "Up to 11 eV, the mean ε₂, smoothed, has peaks of 4.5 at 4.3 eV, 7.2 at 5.9 eV and 6.9 at 7.9 eV.", "Without the coupling, by the same functional and shift, absorption would reach 1 per μm at 4.34 eV, which is 0.07 eV above its band gap of 4.27 eV; the index at 589 nm would be 2.34; the Abbe number would be 21.8; a film's efficiency would be 0.0%.", "The remaining notes are on the crystal's structure and ground state.", "Without spin–orbit coupling, a wide gap in r²SCAN of an oxide of Bi is typically within about 10% of the measured edge of absorption."]}, "run_times": {"this_property": ["r²SCAN single point (10 atoms, 4×4×4 k-mesh): 8 s on 4 vCPUs (AMD EPYC).", "HSE06 single point with band energies (10 atoms, 50 k-points, bands at 4 k-points): 22 s on 16 vCPUs (AMD EPYC).", "r²SCAN+SOC single point with band energies (10 atoms, 4×4×4 k-mesh, with a search for the band edges over many further k-points): 15 s on 16 vCPUs (AMD EPYC).", "r²SCAN+SOC single point with independent-particle optics (10 atoms, 98 k-points, 6,272-point k-mesh for the optics, 72 empty bands): 34 min on 16 vCPUs (AMD EPYC).", "r²SCAN single point with independent-particle optics (10 atoms, 98 k-points, 6,272-point k-mesh for the optics, 36 empty bands): 3.3 min on 16 vCPUs (AMD EPYC).", "r²SCAN single point with independent-particle optics (10 atoms, 5×5×5 k-mesh, 36 empty bands): 4.3 min on 4 vCPUs (AMD EPYC).", "Together these used 10 vCPU-hours."]}}